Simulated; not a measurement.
{"formula": "CaNiZnGe2", "space_group": "I-4m2", "property": "orbital make-up of the electronic states", "method": {"name": "r²SCAN, with Löwdin's projections of the states", "program": "our DFT code", "known_error": "In our tests on 61 crystals, our DFT code and VASP agreed within 0.05 eV on a centre and 1 point on a share nine times in ten, but another choice of orbitals often changes a share by 10 to 60% of itself, and typically moves a centre by 0.1 eV, or by 0.3 for an early metal's d and 0.7 for a metal's p."}, "notes": ["Our DFT code projects the states on free atoms' orbitals, made orthogonal by Löwdin's method, and our own script averages over energy, so counts and shares are approximate.", "A shell's centre is the mean energy of the middle 80% of its filled states, over all its element's atoms, and its marks are the means around their 10% and 90% points. Its count includes its share of the bonds, so a formally empty shell has one too.", "In our tests against measurement (in arXiv:1505.05245 and arXiv:2007.11150), r²SCAN put the d states of Zn and Cd 1.6 to 3.2 eV too high.", "Energies are from the Fermi level, and states are counted down to −12 eV, or −17 for Zn 3d, Ge 4s and Ge 4p. A shell may have gaps between its marks, so its centre is a mean and needn't be a level. Weight in a distant band can pull a mark far out, and the centre too.", "Densities of states are of both spins, and are converged to about 5%, except beside narrow peaks and in dips. Those at the Fermi level are averaged over about 0.1 eV, so beside a steep edge they take in its tail.", "The rest of the states lies in shells that aren't named, such as most elements' outer s, or in no orbital, as between the atoms. Most metals' empty p shells aren't projected on, so their neighbours' counts and shares take in part of that weight.", "The empty d shell of Ca is projected on for the shares, and not for the counts.", "The d shell of Ca is wide enough to take in part of the neighbours' states, so its weight at the Fermi level can be too high."], "values": {"filled_shells": {"Ni 3d": {"electrons_per_atom": 9.0, "centre_eV": -1.67, "lower_mark_eV": -2.9, "upper_mark_eV": -0.6}, "Zn 3d": {"electrons_per_atom": 9.9, "centre_eV": -7.78, "lower_mark_eV": -8.2, "upper_mark_eV": -7.4}, "Ge 4s": {"electrons_per_atom": 1.6, "centre_eV": -9.06, "lower_mark_eV": -11.0, "upper_mark_eV": -3.7}, "Ge 4p": {"electrons_per_atom": 3.6, "centre_eV": -3.17, "lower_mark_eV": -6.8, "upper_mark_eV": -0.7}}, "states_at_the_fermi_level_per_eV_per_atom": 0.4, "mean_states_per_eV_per_atom_in_ranges_from_the_fermi_level": {"−1.5 to 0 eV": 0.79, "−0.3 to 0 eV": 0.5, "0 to 0.3 eV": 0.32, "0 to 1.5 eV": 0.23}, "shares_at_the_fermi_level_percent": {"Ge 4p": 37, "Ni 3d": 36, "Ca 3d": 13, "Ge 4s": 4, "Zn 3d": 1, "the rest": 9}, "states_at_the_fermi_level_per_eV_per_atom_of_its_element": {"Ca 3d": 0.27, "Ni 3d": 0.72, "Zn 3d": 0.018, "Ge 4s": 0.035, "Ge 4p": 0.37}}, "structure": {"cell": {"a": 4.086, "c": 10.379}, "sites": [["Ca", "2a", 0, 0, 0], ["Ni", "2c", 0, 0.5, 0.25], ["Zn", "2d", 0, 0.5, 0.75], ["Ge", "4e", 0, 0, 0.3793]], "relaxed_in": "r²SCAN", "starting_structure": "a calculated one from the Alexandria database"}, "ground_state": {"method": "r²SCAN", "program": "our DFT code", "energy_above_hull_meV_per_atom": 18, "magnetic_order": "none"}, "notes_on_the_results": {"notes": ["Within 1.5 eV of the Fermi level the density of states, per eV and atom and averaged over about 0.1 eV, is highest (1.48) at −1.20 eV. It stays above half of that from −1.38 to −0.63 eV. Within 1.5 eV of the Fermi level it is lowest (0.15) at +1.35 eV."]}, "run_times": {"this_property": ["Our DFT code, r²SCAN single point with density of states, 2 runs (5 atoms, 9×9×9 k-mesh, 17×17×17 k-mesh for the density of states): 52 to 53 s each on 4 vCPUs (AMD EPYC).", "Of these, the runs added for the analysis of the shells (methods run: r²SCAN) used 3.5 vCPU-minutes.", "Of these, the runs added for the analysis of the Fermi level (methods run: r²SCAN) used 3.5 vCPU-minutes.", "A calculation may also rest on runs that weren't added for it."]}}